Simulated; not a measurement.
{"property": "binding of a point defect to a dislocation", "host": "GaAs", "host_structure": "zinc-blende", "dislocation": "Frank partial of vacancy type", "burgers_vector": "1/3⟨111⟩, 3.27 Å long", "line": "⟨110⟩", "fault_plane": "{111}", "core": "As core", "form": "a bonding that the learned potential proposed, split or spread over 10 Å", "defect": "N in place of As", "series": ["Substitutes for As, and its vacancy, at the Frank partial of vacancy type (As core) in GaAs, by defect", "N in place of As at the dislocations of GaAs, by dislocation"], "definition": "The defect's energy in the perfect crystal less that at its best place found at the core, each over the same cell without it, so that a positive value means attraction. The defect is defined by the atoms added and removed, and may take any shape. The main value has the Fermi level 58% of the way up each method's own gap, which is about as near to the middle as the clean cores stay neutral in both r²SCAN and HSE06, and on each side the charge that HSE06 makes stable there, among those found. The cores' own bands keep their filling.", "cell": "A periodic cell of 616 atoms, 16.0 Å long along the line, has two straight dislocations of opposite sign, joined by a ribbon of intrinsic stacking fault. Each lies 18 Å from the nearest other, and the cell was strained to cancel its mean stress, except along the line. The two cores are chemically unlike, and can carry opposite charges, which shifts each one's electrostatic potential. One dislocation takes the defect.", "method": "Plane-wave PAW DFT in our DFT code, at 0 K, with no vibrations or spin–orbit coupling. Every run has a cutoff of 330 eV (the middle of its fade, and below the program's default for many elements), with our DFT code's larger frozen core for As, and Gaussian smearing of 0.01 eV. r²SCAN relaxed the structures, at its own lattice. The values in HSE06 and a dielectric-dependent r²SCAN hybrid (8.6% exact exchange, which is 1/ε∞ in r²SCAN) are single points on those. Each supercell's energy follows our DFT code's search for lower electronic states, magnetic ones included. The reference is a perfect supercell of 576 atoms with the same length along the line. Forces are under 0.02 eV/Å, at the k-point (¼, ¼, ¼). Charged cells have Kumagai and Oba's correction, with r²SCAN's static permittivity (a mean of 13.7), and the two cells are aligned by the potential at the atoms farthest from the cores. A charge counts only where our own test finds its carriers bound to the defect, and not spread through the cell or along a core. A carrier that only a hybrid's own relaxation would trap is missed.", "search": "At the core the learned potential PET-MAD made 69 relaxations, from unlike sites and from random leaps. At each charge of the main search another learned potential relaxed 49 starts. DFT relaxed 35 structures: the lowest of those and some sites picked for their strain or bonding, and at other charges its own lowest and some with a bond opened, and some in or beside the form in which the clean core traps a pair of carriers. The perfect crystal was searched likewise, with 4 in DFT.", "known_errors": "This kind of calculation missed its small check against measurements. In Si, r²SCAN binds neutral O 44% and neutral B 90% more strongly than measured, and neutral Au 53% more weakly, though measurements average over sites. A weaker check of sites, mostly against images of nitride alloys, passed with 9 of 10: in eight cases in GaN, AlN and diamond (four from one experiment) r²SCAN puts the solute on the observed side of the core, as its size alone would, and in GaN it picks the dislocation that gathers more Al, but not the one that gathers more Mg. Binding energies in other hosts, and the charge levels, are unchecked. In 15 repeats, a cell with 1.8 times the atoms changed r²SCAN's binding by 0.025 eV (3%) on average, and by up to 0.08 eV (20%) for a charged dopant in GaAs. In 5, a longer line changed it by 0.016 eV (1%) on average. In 29 random cases, two searches from different seeds, one twice as wide and neither with exchanges of atoms, gave main values within 0.05 eV in 25. For a vacancy and an interstitial in SiC they differed by 0.6 and 0.7 eV (19 and 66%). In 6 cases the energy at some charge differed by over 0.1 eV, so the other charges and the levels are less sure. On 67 bindings in 14 semiconductors, r²SCAN in VASP differed by 0.024 eV (2%) on average, and at most by 0.18 eV (43%), for Cu in InP. That leaves out five in which VASP ended in another spin state, and those in which it gave no value. In 58 tests of r²SCAN, PBEsol and RPBE on small cells, these settings gave forces within 0.5% of those at 600 eV with the default cores.", "doubts": ["Some of these results are doubtful; see the notes after them."], "charge": {"at_the_core": 0, "in_the_perfect_crystal": 0}, "binding_energy_eV": {"r²SCAN": 0.94, "HSE06": 0.95, "dielectric-dependent r²SCAN hybrid": 0.98}, "agreement": "All find attraction. They span 0.04 eV, or 4% of their mean size.", "by_charge": {"+2": {"r²SCAN at the core": "4 Ga at 2.01–2.04 Å, 0.0 μB, but not stable while the clean core is neutral, so the core itself may hold these carriers", "r²SCAN in the perfect crystal": "leaves holes in a band"}, "+1": {"r²SCAN at the core": "4 Ga at 2.01–2.05 Å, 1.0 μB, but not stable while the clean core is neutral, so the core itself may hold these carriers", "r²SCAN in the perfect crystal": "not calculated"}, "0": {"r²SCAN at the core": "4 Ga at 2.00–2.04 Å, 0.0 μB", "r²SCAN in the perfect crystal": "4 Ga at 2.07 Å, 0.0 μB", "binding_eV": {"r²SCAN": 0.94, "HSE06": 0.95}}, "−1": {"r²SCAN at the core": "not calculated", "r²SCAN in the perfect crystal": "4 Ga at 2.06 Å, 1.0 μB, and metastable, as freeing carriers to a band gains 0.38 eV"}, "−2": {"r²SCAN at the core": "4 Ga at 2.01–2.05 Å, 0.0 μB, but not stable while the clean core is neutral, so the core itself may hold these carriers", "r²SCAN in the perfect crystal": "4 Ga at 2.05 Å, 0.0 μB, and metastable, as freeing carriers to a band gains 0.89 eV"}}, "charge_levels": {"about": "Transitions between the charges that count, in eV above the perfect crystal's valence edge, so with no shallow, hydrogen-like ones. HSE06 has only the charges that r²SCAN makes stable, or nearly so, in or near its gap, at the core or in the crystal. The core's are given only within the window in which the clean core stays neutral, as judged by the clean array's bands and by opening or forming a bond to trap two carriers, with like trials of one. Here it's narrowed by a deeper trap, which separate runs found by relaxing a guest's charged form without the guest.", "r²SCAN": {"crystal's_gap": 0.96, "in_the_perfect_crystal": "none found", "window": [0.5, 0.77], "at_the_core": "none found", "binding_eV_with_the_Fermi_level_at_the_window's_ends": [0.94, 0.94]}, "HSE06": {"crystal's_gap": 1.36, "in_the_perfect_crystal": "none found", "window": [0.74, 1.06], "at_the_core": "none found", "binding_eV_with_the_Fermi_level_at_the_window's_ends": [0.95, 0.95]}}, "by_place": {"about": "r²SCAN's binding at each unlike place that it relaxed, with the charge 0 there and in the perfect crystal. It leaves out 1 where the defect didn't hold that charge or the other dislocation changed, which may be lower.", "columns": ["x from the core's middle (Å)", "y", "the clean site's volume (% over the crystal's)", "nearest atoms", "binding (eV)"], "rows": [[4.8, -1.4, -5.9, "4 Ga at 2.00–2.04 Å", 0.94], [3.7, 1.7, -6.0, "4 Ga at 2.01–2.05 Å", 0.91], [0.5, 1.3, 13.4, "3 Ga at 1.90–1.93 Å", 0.57], [3.8, 1.8, -6.0, "4 Ga at 2.00–2.03 Å", 0.24], [-9.4, -9.8, 0.1, "4 Ga at 2.06–2.08 Å", -0.02, "between the dislocations"], [1.7, -1.5, 12.4, "1 As + 2 Ga at 1.92–1.96 Å", -0.2], [0.3, 2.4, -2.3, "1 As + 2 Ga at 1.89–1.97 Å", -0.35], [-2.9, 0.9, 13.5, "3 Ga at 1.91–1.94 Å", -0.53]]}, "structures_in_r²SCAN": {"about": "Of the main states. Atoms are given in Å from the guest, with z along the line, and at the core y normal to {111}. The crystal's nearest neighbours are 2.45 Å apart. A Löwdin charge depends on its basis, and suits only a comparison of the two places.", "clean_core": {"period_ang": 8.02, "in_8.02_ang_of_line": {"rings_of_3_4_5_or_7_atoms": {"5": 7, "7": 7}, "atoms_without_their_four_usual_neighbours": {"As bonded to 1 As and 2 Ga": 1, "As bonded to 1 As and 3 Ga": 5, "As bonded to 3 Ga": 1}}, "shortest_and_longest_bonds_ang": {"Ga–As": [2.4, 2.64], "As–As": [2.52, 2.53]}, "least_and_greatest_bond_angle_deg": [88, 135]}, "at_the_core": {"ang_from_the_core's_middle": 5.0, "side": "the extra half-plane's (compressed)", "clean_site's_Voronoi_volume_percent_over_the_crystal's": -5.9, "clean_site's_neighbours": {"Ga": 4}, "electron's_potential_energy_at_the_clean_site_over_the_far_atoms'_eV": 0.31, "nearest_atoms": "4 Ga at 2.00–2.04 Å", "ang_off_its_site": 0.02, "host_atoms_that_moved_over_0.3_bonds": 0, "Lowdin_charge_e": -0.73, "moment_added_to_the_cell_muB": 0.0, "atoms": ["N 0.00 0.00 0.00", "Ga 1.89 0.65 -0.04", "Ga -0.14 -2.01 -0.02", "Ga -0.98 0.69 1.64", "Ga -1.06 0.69 -1.60", "As -3.38 0.18 1.29", "As -3.49 0.42 -1.19", "As 3.22 -0.04 1.93", "As 0.98 -3.12 1.91", "As 3.22 -0.05 -2.01", "As -1.02 3.10 1.93", "As 0.97 -3.12 -1.96", "As -1.07 3.11 -1.96", "As 2.23 3.11 -0.06", "As -2.46 -2.95 -0.03", "As -0.17 0.06 -3.91", "As -0.17 0.06 3.93"]}, "in_the_perfect_crystal": {"nearest_atoms": "4 Ga at 2.07 Å", "ang_off_its_site": 0.0, "host_atoms_that_moved_over_0.3_bonds": 0, "Lowdin_charge_e": -0.71, "moment_added_to_the_cell_muB": 0.0, "relaxation_volume_from_the_cell's_pressure_ang3": -29.3, "atoms": ["N 0.00 0.00 0.00", "Ga 0.00 -2.07 0.00", "Ga 1.95 0.69 0.00", "Ga -0.97 0.69 1.69", "Ga -0.97 0.69 -1.69", "As 3.37 0.00 -1.95", "As 3.37 0.00 1.95", "As 1.12 -3.17 -1.95", "As 1.12 -3.17 1.95", "As -1.12 3.18 -1.95", "As -1.12 3.18 1.95", "As 2.24 3.18 0.00", "As -3.37 0.00 1.95", "As -3.37 0.00 -1.95", "As -2.25 -3.18 0.00", "As 0.00 0.00 3.91", "As 0.00 0.00 -3.91"]}}, "notes_on_the_results": {"doubts": ["With the guest replaced by As again, the dislocation relaxed up to 0.13 eV below the clean cell in r²SCAN. In every method such a fall is taken off the binding of each state whose core has changed in that way, which the main one's hasn't. A state that is only about halfway there is unsure by the whole fall, and a level includes any difference between its two charges' falls."]}, "run_times": ["r²SCAN relaxation of the host alone in the dipole's cell, with a search for lower electronic states, in our DFT code (616 atoms): 56 s on one H200.", "a search of a defect's sites and shapes, with the learned potential PET-MAD, 2 runs (576 to 616 atoms): 268 to 334 s each on 16 vCPUs (AMD EPYC).", "r²SCAN relaxation of the defect in the dipole's cell, with a search for lower electronic states, in our DFT code, 35 runs (616 atoms): 56 to 188 s each on one H100.", "relaxations with a learned potential, and not DFT, 8 runs (576 to 616 atoms): 4 to 12 s each on one shared H100.", "r²SCAN relaxation of the host after the guest has left, in the dipole's cell, with a search for lower electronic states, in our DFT code, 6 runs (616 atoms): 55 to 80 s each on one H100.", "HSE06 single point of the defect in the dipole's cell, with a search for lower electronic states, in our DFT code, 4 runs (616 atoms): 125 to 133 s each on one H100.", "HSE06 single point of the host alone in the dipole's cell, with a search for lower electronic states, in our DFT code (616 atoms): 108 s on one H200.", "HSE06 single point of the host after the guest has left, in the dipole's cell, with a search for lower electronic states, in our DFT code (616 atoms): 114 s on one H100.", "r²SCAN relaxation of carriers that the clean core traps, in the dipole's cell, with a search for lower electronic states, in our DFT code, 2 runs (616 atoms): 76 to 83 s each on one H200.", "HSE06 single point of carriers that the clean core traps, in the dipole's cell, with a search for lower electronic states, in our DFT code (616 atoms): 102 s on one H200.", "r²SCAN relaxation of carriers that the clean core traps, in the dipole's cell, with a search for lower electronic states, in our DFT code, 6 runs (616 atoms): 65 to 167 s each on one H100.", "HSE06 single point of carriers that the clean core traps, in the dipole's cell, with a search for lower electronic states, in our DFT code, 2 runs (616 atoms): 119 to 142 s each on one H100.", "dielectric-dependent r²SCAN hybrid single point of the defect in the dipole's cell, with a search for lower electronic states, in our DFT code (616 atoms): 157 s on one H100.", "dielectric-dependent r²SCAN hybrid single point of the host alone in the dipole's cell, with a search for lower electronic states, in our DFT code (616 atoms): 134 s on one H200.", "r²SCAN relaxation of the host alone in the perfect supercell, with a search for lower electronic states, in our DFT code (576 atoms): 41 s on one H100.", "r²SCAN relaxation of the defect in the perfect supercell, with a search for lower electronic states, in our DFT code, 4 runs (576 atoms): 47 to 74 s each on one H100.", "HSE06 single point of the defect in the perfect supercell, with a search for lower electronic states, in our DFT code, 2 runs (576 atoms): 106 to 119 s each on one H100.", "HSE06 single point of the host alone in the perfect supercell, with a search for lower electronic states, in our DFT code (576 atoms): 87 s on one H200.", "dielectric-dependent r²SCAN hybrid single point of the defect in the perfect supercell, with a search for lower electronic states, in our DFT code (576 atoms): 128 s on one H100.", "dielectric-dependent r²SCAN hybrid single point of the host alone in the perfect supercell, with a search for lower electronic states, in our DFT code (576 atoms): 114 s on one H200."]}